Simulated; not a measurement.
{"step": "CpH* → (Cp)* + H*", "abbreviations": {"CpH": "cyclopentadiene, C5H6", "Cp": "cyclopentadienyl, C5H5"}, "face": "Ni₂Al₃(10-11)", "about": "Part of a network of reactions for the thermal atomic layer deposition of Ni2Al3 on itself. The slab was cut from the crystal at rev-vdW-DF2's lattice (a = 4.023, c = 4.895 Å), and is 8.5 Å thick, with its lowest 56% of atoms held and Al outermost. In rev-vdW-DF2 it had the lowest surface energy of 27 endings of 9 low-index faces that aren't polar, each in its smallest cell, at chemical potentials midway between those of the film's equilibria with its two neighbouring solids. In rev-vdW-DF2's tests of this slab with Cl, CO and an adatom, a finer k-mesh than the energies' moved an energy of adsorption by up to 0.01 eV (0.9%), a wider cell (where the site was the same) by 0.01 eV (0.9%), and more held layers by 0.04 eV (2.9%), where the percentages are of those energies' mean size.", "method": "Plane-wave PAW DFT in our DFT code. rev-vdW-DF2 made the structures and vibrations, from starts that learned potentials proposed, and r²SCAN+rVV10, optB88-vdW and RPBE are single points on those structures. optB88-vdW is close kin to rev-vdW-DF2, so their agreement shows little, and RPBE has no dispersion, so it binds large fragments too weakly. A star marks what is adsorbed. Each fragment is alone in its cell on a clean face, where a film that grows is crowded and rough. Energies are electronic, with no zero-point energy unless they say so. The slab is Al60Ni30, with its lowest 50 atoms held, in a cell of 1.21 nm² by 25 Å, with a dipole correction. Its k-mesh is 2×2 shifted for structures and 3×3 for energies, which are extrapolated from a Gaussian smearing of 0.2 eV. Each energy had a search for lower electronic states. rev-vdW-DF2's also tested for a magnet, and the other methods have spin only where it found one. Wavenumbers are with the slab held still, so by the reduced mass the stretch of a bond to one of its atoms is too low, by up to about half where that atom is much the lighter. Reactants and products are each at their lowest found, and apart, from runs that aren't among those timed here. Free molecules and solids were relaxed in rev-vdW-DF2 too, in cells and meshes of their own, and each method has one cutoff for them and the slab. Atoms count as bonded within 1.22 times the sum of their covalent radii plus 0.1 Å, and hollows of different stacking aren't told apart.", "search": "The learned potential PET-MAD began 18 scans and 40 guesses with the bonds half made, and refined the lowest, which it also tried at 24 other places. Another learned potential climbed from 32 copies of the lowest tops. DFT tried 2 of the lowest paths, and a lower one may exist. Moves between sites and conformers are taken to be faster than the step. One calculator jumped between all these structures, which is the likely cause of any warning on its trajectory's energy.", "known_errors": ["Against 15 barriers of small molecules on Ru, Rh, Ir and NiAl, derived from measurements (three are those of functionals that match molecular beams, one of them RPBE), the mean absolute error was 0.41 eV (46% of the mean size) in rev-vdW-DF2, 0.50 (55%) in r²SCAN+rVV10, 0.35 (39%) in optB88-vdW and 0.16 (18%) in RPBE. On average rev-vdW-DF2 put the 7 from the gas 0.56 eV (77%) too low, the 5 splittings on the surface 0.29 eV (31%) too low and the 3 recombinations 0.28 eV (22%) too high. In rev-vdW-DF2, 29 differences between them of over 0.2 eV (0.87 on average) were 58% off, and 86% had the right sign. So rev-vdW-DF2 missed our pass mark (0.2 eV and 25%, with differences under 50% off and 85% right in sign). RPBE met it. Trends between faces are barely tested. No measured case had a halogen, a precursor or a large ligand, or was on Mo or a silicide.", "A random 162 steps were searched again on PET-MAD alone, about three times as hard and from another seed. In rev-vdW-DF2 its top was over 0.1 eV lower (about 14% of a typical barrier) in 24, and that much higher in 11. Only 10 of the lower ones were converged saddles that lead to the products, and those were at most 0.5 eV lower.", "As a test of the program alone, VASP made r²SCAN+rVV10 single points on the same structures for 1099 steps of smaller fragments without spin. Its barriers differed from our DFT code's by a mean 0.004 eV (0.6% of their mean size), and by at most 0.03."], "outcome": "The top is a saddle that was converged on DFT's forces, with a negative curvature along its mode. DFT relaxations from its two sides gave the structures before and after it. Those could stop at 0.05 eV/Å, so either may be a shelf and no true minimum.", "top_above_the_reactants_eV": {"rev-vdW-DF2": 0.77, "r²SCAN+rVV10": 0.82, "optB88-vdW": 0.73, "RPBE": 0.73, "range": "0.09 eV, 12% of their mean size (0.09 eV without RPBE)"}, "top_above_the_free_molecule_eV": {"rev-vdW-DF2": -1.22, "r²SCAN+rVV10": -1.31, "optB88-vdW": -1.29, "RPBE": -0.3, "range": "1.01 eV, 98% of their mean size (0.09 eV without RPBE)", "signs": "agree"}, "reaction_energy_eV": {"rev-vdW-DF2": -0.13, "r²SCAN+rVV10": -0.09, "optB88-vdW": -0.19, "RPBE": -0.09, "range": "0.10 eV, 80% of their mean size (0.10 eV without RPBE)", "signs": "agree"}, "rates": {"about": "By transition-state theory, at kT/h over the highest in free energy of the top and the two sides, with no tunnelling, diffusion or count of equivalent paths. Where two fragments meet, a constant is per site, and is to be multiplied by both coverages. The adsorbate's atoms vibrate harmonically on a rigid slab, with imaginary modes and those under 50 cm⁻¹ raised to that, which understates the entropy of what is loosely bound.", "°C": [200, 300, 400], "forward": {"rev-vdW-DF2_zero_point_change_to_the_top_eV": -0.16, "rev-vdW-DF2_prefactor_over_the_top_at_300_°C_per_s": "1.7e+13", "log10_rate_constant_per_s": {"rev-vdW-DF2": [6.7, 7.9, 8.8], "r²SCAN+rVV10": [6.1, 7.4, 8.3], "optB88-vdW": [7.1, 8.2, 9.0], "RPBE": [7.1, 8.2, 9.0], "range": [1.0, 0.8, 0.7], "range_without_RPBE": [1.0, 0.8, 0.7]}}, "backward": {"rev-vdW-DF2_zero_point_change_to_the_top_eV": 0.01, "rev-vdW-DF2_prefactor_over_the_top_at_300_°C_per_s": "1.3e+13", "log10_rate_constant_per_s": {"rev-vdW-DF2": [3.5, 5.2, 6.4], "r²SCAN+rVV10": [3.3, 5.1, 6.3], "optB88-vdW": [3.2, 4.9, 6.2], "RPBE": [4.3, 5.9, 7.0], "range": [1.1, 1.0, 0.8], "range_without_RPBE": [0.3, 0.3, 0.2]}}, "from_the_gas": {"about": "Of an ideal gas that is trapped at every collision, and then either leaves or takes this step, on 15 sites a nm².", "collisions_per_site_and_s_at_10_Pa": [9900.0, 9000.0, 8300.0], "log10_chance_per_collision": {"rev-vdW-DF2": [0.0, 0.0, 0.0], "r²SCAN+rVV10": [0.0, 0.0, 0.0], "optB88-vdW": [0.0, 0.0, 0.0], "RPBE": [-0.6, -1.2, -1.6], "range": [0.6, 1.2, 1.6], "range_without_RPBE": [0.0, 0.0, 0.0]}}}, "in_rev-vdW-DF2": {"apart": {"CpH*": "C to 1 Al (×4)", "(Cp)*": "C to 1 Al (×3)", "H*": "H to 1 Al"}, "along_the_path": {"before": {"eV_against_the_top_on_the_structures_mesh": -0.48, "parting_C7–H9_Å": 1.13, "bonded": "C to 1 Al (×2)"}, "top": {"eV_against_the_top_on_the_structures_mesh": 0.0, "parting_C7–H9_Å": 1.67, "bonded": "C to 1 Al (×2); H to 1 Al"}, "after": {"eV_against_the_top_on_the_structures_mesh": -0.36, "parting_C7–H9_Å": 2.67, "bonded": "C to 1 Al (×2); H to 1 Al"}}, "at_the_top": {"bonds_to_the_slab_Å": {"C3–Al(s)": [2.1], "C5–Al(s)": [2.13], "H9–Al(s)": [1.68]}, "own_bonds_Å": {"C1–C3": 1.45, "C3–C5": 1.53, "C5–C7": 1.46, "C1–C10": 1.38, "C7–C10": 1.44}, "bader_charge_e": -1.48, "bader_charges_e": {"C1": -0.06, "C3": -0.51, "C5": -0.49, "C7": -0.01, "C10": -0.04}, "work_function_eV": {"clean": 3.87, "with_it": 3.67}, "largest_move_of_a_slab_atom_Å": 0.36, "wavenumbers_cm-1": "675i 91 97 158 172 305 343 534 603 674 745 752 784 800 830 876 897 909 975 1033 1037 1086 1196 1211 1306 1363 1435 1541 2962 2976 3079 3089 3116", "structure_Å": "C1 0.00 0.00 2.87; H2 -0.10 1.07 3.04; C3 -1.00 -0.80 2.18; H4 -2.04 -0.68 2.51; C5 -0.45 -2.22 2.21; H6 -1.10 -2.99 2.65; C7 0.87 -2.12 2.84; H8 1.34 -2.97 3.33; H9 2.09 -2.31 1.73; C10 1.09 -0.76 3.23; H11 2.00 -0.38 3.70; Al(s) -1.06 -0.13 0.18; Al(s) -0.41 -2.95 0.21; Al(s) 2.45 -2.14 0.10"}}, "notes": ["No barrier was sought between the gas and its adsorbed state."], "run_times": ["a search for a fragment's poses with the learned potential PET-MAD (101 atoms): 868 s on 16 vCPUs (Intel Xeon).", "a search for a step's saddles with the learned potential PET-MAD (101 atoms): 810 s on 16 vCPUs (AMD EPYC).", "rev-vdW-DF2 search for a saddle and its ends in our DFT code, with the learned potential PET-MAD choosing the steps (101 atoms): 675 s on 16 vCPUs (Intel Xeon).", "rev-vdW-DF2 relaxation of a slab in our DFT code (90 atoms): 31 s on 16 vCPUs (AMD EPYC).", "rev-vdW-DF2 single point on a slab in our DFT code, with a search for lower electronic states, 3 runs (90 to 101 atoms): 43 to 650 s each on 16 vCPUs (AMD EPYC, Intel Xeon).", "r²SCAN+rVV10 single point on a slab in our DFT code, with a search for lower electronic states, 2 runs (90 to 101 atoms): 135 to 277 s each on 16 vCPUs (AMD EPYC, Intel Xeon).", "optB88-vdW single point on a slab in our DFT code, with a search for lower electronic states, 2 runs (90 to 101 atoms): 32 to 127 s each on 16 vCPUs (AMD EPYC, Intel Xeon).", "RPBE single point on a slab in our DFT code, with a search for lower electronic states, 2 runs (90 to 101 atoms): 30 to 42 s each on 16 vCPUs (AMD EPYC).", "searches for saddles and their ends with a learned potential, and not DFT (101 atoms): 20 s on one shared H100.", "rev-vdW-DF2 force constants of an adsorbate by finite differences in our DFT code, 2 runs (101 atoms): 497 to 682 s each on 16 vCPUs (AMD EPYC, Intel Xeon)."]}